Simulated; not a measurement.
{"formula": "Fe2Ga3", "space_group": "P-3m1", "property": "altermagnetism and spin splitting", "method": {"name": "r²SCAN", "program": "dft", "known_error": "Its classing of a given order agreed with a second analysis for all 137 antiferromagnets in our tests, so it is as sure as the calculated order and structure."}, "notes": ["These values belong to the calculated collinear order, which may well not be the real one, and another order would have others.", "The remaining notes are on the crystal's structure and ground state.", "r²SCAN puts the magnetic metals Cr, Fe and Co too low in energy beside many of their compounds, so one that has been made can seem unstable, most of all where that element is among its competing phases.", "r²SCAN can give a metal moments that are too large, or that the real one lacks, and can choose the wrong order."], "caution": "The crystal's structure or ground state is in some doubt; see the notes after the results.", "structure": {"cell": {"a": 4.147, "c": 4.938}, "sites": [["Fe", "2d", "1/3", "2/3", 0.1043], ["Ga", "1a", 0, 0, 0], ["Ga", "2d", "1/3", "2/3", 0.6142]], "relaxed_in": "r²SCAN", "starting_structure": "a calculated one from the Alexandria database"}, "values": {"is_altermagnet": false, "largest_spin_moment_within_a_sphere_μB": 2.44}, "ground_state": {"method": "r²SCAN", "program": "dft", "energy_above_hull_meV_per_atom": 9, "magnetic_order": "antiferromagnetic", "kind_of_order_is_decided_in_this_method": false}, "notes_on_the_results": {"notes": ["In the calculated order, spins are parallel out to 4.15 Å, and opposed in all of the Fe–Fe pairs at 4.58 Å and in none at 4.90 Å. The real crystal's pattern can be another.", "It isn't an altermagnet, since a translation takes one spin's atoms to the other's, which makes the two spins' bands the same at every k-point. None of the orders that were searched is one.", "The remaining notes are on the crystal's structure and ground state.", "The magnetic order is undecided, since the lowest states are too close to rank with confidence."]}}